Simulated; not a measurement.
{"material": "amorphous Hf₅₈Si₂₅Nb₁₇ oxide", "family": "amorphous high-κ oxides", "design": {"base": "Hf", "second": "Nb", "second_percent": 17, "third": "Si", "third_percent": 25, "fourth": null, "fourth_percent": 0, "nitrogen": 0}, "nominal_atomic_percent": {"Hf": 18.8, "Nb": 5.51, "O": 67.59, "Si": 8.1}, "method": "One cell of this glass, which learned potentials quenched from the melt and DFT then relaxed. One cell's values scatter about the glass's. Springs kept the hot anions from pairing. So fast a quench leaves more disorder than a real glass has, and the composition may really crystallise or unmix. VASP then calculated the cells in r²SCAN+rVV10 at one k-point, without spin. A cell counts as relaxed if no force is over 0.15 eV/Å. A learned potential proposes how the ions follow a strain or a field, and directions in which it slides are pinned. That can leave one cell's modulus a fifth too high. The moduli are Voigt's averages, an upper bound. Neighbours are counted within 1.32 times the cation's usual distance to its three nearest anions, and their means are over the cations. The mean bond length averages each kind of bond's median. The formation energy is from the elements' crystals and molecules, whose runs had their own cutoff and k-meshes, with no correction. The electrons' responses are plain r²SCAN's. The spectrum is of independent electrons on a finer mesh, with the empty bands raised by HSE06's shift. Tauc's line is fitted where α is 30,000 to 200,000 per cm, and no gap is given where it ends well below the cells' lowest transitions. The index is at 633 nm, from ε∞ in a finite field, with that spectrum's dispersion.", "check_against_measurements": {"summary": "Against measurements on dense films and bulk glasses of oxides and oxynitrides, this method's mean error, and its root-mean-square error in a change, were: density 1% low and 5% (45 cases); Young's modulus 18% low and 21% (29 cases); index 1% high and 3% (34 cases); dielectric constant κ 3% low and 37% (76 cases); Tauc gap 13% low and 23% (31 cases, and 1 with no value). Over amorphous materials of all sorts, they were 1% high and 2% for 50 bond lengths, and 1% high and 13% for 53 coordination numbers. No formation energy or thermal conductivity was compared.", "properties": {"density": {"bar": "met", "least_change_taken_as_resolved": "12%"}, "Young's modulus": {"bar": "missed, with an error in a change of 21% (23% among films), against a bar of 11% and 64% for predicting no change", "least_change_taken_as_resolved": "26%"}, "refractive index": {"bar": "missed, with an error in a change of 4.1% among films, against a bar of 3.5% and 19% for predicting no change", "least_change_taken_as_resolved": "7%"}, "dielectric constant κ": {"bar": "missed, with an error in a change of 37% (45% among films), against a bar of 15% and 90% for predicting no change", "least_change_taken_as_resolved": "57%"}, "Tauc gap": {"bar": "missed, with an error in a change of 23%, against a bar of 9% and 39% for predicting no change", "least_change_taken_as_resolved": "26%"}, "mean bond length": {"bar": "missed, with an error in a change of 2.7% among films, against a bar of 2% and 22% for predicting no change", "least_change_taken_as_resolved": "4%"}, "mean coordination number": {"bar": "missed, with an error in a change of 13% (15% among films), against a bar of 10% and 69% for predicting no change", "least_change_taken_as_resolved": "17%"}}}, "atoms_in_the_cell": {"Hf": 19, "Nb": 4, "O": 66, "Si": 9}, "density_g_per_cm3": 6.442, "youngs_modulus_gpa": 111.368, "mean_coordination": 5.469, "mean_bond_length_angstrom": 1.982, "formation_energy_ev_per_atom": -3.352, "static_dielectric_constant": 11.962, "refractive_index": 1.915, "tauc_gap_ev": 5.116, "bulk_modulus_gpa": 89.787, "shear_modulus_gpa": 43.057, "electronic_dielectric_constant": 3.564, "hse06_gap_between_levels_at_gamma_ev": 4.988, "failures": [], "structure_from_the_learned_potential": {"cubic_cell_side_angstrom": 10.963, "positions_angstrom": {"Hf": [[10.025, 1.06, 9.897], [6.519, 3.209, 7.071], [4.934, 0.157, 1.479], [10.395, 0.739, 4.133], [8.081, 9.434, 6.653], [8.676, 10.442, 1.41], [4.632, 1.63, 9.441], [2.665, 3.562, 6.915], [1.787, 5.657, 1.843], [10.204, 3.207, 6.509], [2.51, 9.928, 9.509], [1.592, 6.73, 9.285], [10.852, 0.058, 7.171], [9.479, 6.116, 2.514], [9.909, 5.04, 10.535], [7.392, 2.764, 10.904], [6.439, 3.94, 3.619], [9.968, 8.623, 9.32], [8.602, 6.121, 5.832]], "Nb": [[7.11, 6.382, 10.209], [1.932, 3.108, 10.587], [2.938, 0.462, 4.557], [4.127, 7.465, 0.771]], "O": [[9.538, 7.342, 4.345], [1.017, 8.576, 10.007], [4.009, 10.768, 8.36], [9.431, 10.706, 5.725], [10.941, 8.835, 7.415], [8.138, 5.176, 3.785], [9.667, 9.964, 3.251], [5.443, 1.449, 7.386], [3.519, 0.287, 10.809], [6.483, 2.771, 9.095], [4.331, 9.13, 1.934], [9.929, 9.999, 10.867], [5.591, 6.266, 8.905], [7.708, 2.951, 2.123], [0.856, 0.078, 8.962], [0.818, 3.68, 7.498], [9.804, 1.805, 7.997], [10.553, 6.56, 9.207], [9.671, 1.274, 2.201], [0.717, 1.788, 10.839], [2.457, 6.539, 0.061], [0.968, 4.574, 9.995], [9.357, 3.068, 10.398], [10.541, 5.254, 5.796], [2.871, 7.318, 2.519], [3.837, 8.541, 10.282], [2.896, 2.512, 8.809], [6.718, 6.557, 5.7], [8.311, 4.165, 6.717], [8.55, 8.1, 2.181], [3.966, 3.239, 10.824], [8.099, 7.901, 9.903], [6.31, 9.912, 7.297], [2.98, 5.512, 8.305], [2.185, 4.869, 5.454], [8.278, 0.893, 10.911], [0.023, 6.23, 1.036], [6.205, 4.483, 0.25], [2.669, 9.521, 3.988], [0.228, 1.591, 5.851], [1.564, 10.181, 6.156], [10.054, 4.088, 1.965], [8.43, 5.834, 0.768], [2.953, 1.998, 5.724], [7.627, 9.067, 4.723], [4.092, 0.812, 3.128], [8.67, 7.622, 7.15], [6.473, 2.77, 5.15], [5.092, 5.276, 4.227], [1.324, 7.376, 5.65], [9.168, 10.286, 8.35], [8.211, 5.168, 9.341], [4.832, 7.901, 4.235], [5.108, 3.244, 2.295], [4.041, 5.463, 1.421], [6.768, 10.483, 1.815], [4.346, 6.738, 6.484], [4.836, 4.29, 7.21], [0.637, 5.877, 3.527], [1.302, 0.756, 3.633], [5.92, 7.184, 0.64], [1.954, 3.734, 1.41], [4.348, 10.601, 5.668], [2.421, 8.289, 7.923], [9.549, 2.668, 4.233], [5.788, 1.436, 0.167]], "Si": [[5.029, 10.844, 7.063], [4.798, 4.109, 0.987], [1.423, 8.63, 6.671], [3.649, 8.502, 3.34], [5.23, 6.605, 5.119], [0.967, 5.86, 5.133], [8.772, 8.647, 3.7], [9.267, 2.847, 2.602], [4.498, 5.829, 7.803]]}}, "structure_relaxed_by_dft": {"cubic_cell_side_angstrom": 10.934, "positions_angstrom": {"Hf": [[9.985, 1.046, 9.86], [6.506, 3.188, 7.054], [4.913, 0.172, 1.491], [10.373, 0.74, 4.102], [8.067, 9.419, 6.641], [8.645, 10.405, 1.39], [4.617, 1.623, 9.419], [2.663, 3.557, 6.913], [1.782, 5.624, 1.828], [10.171, 3.201, 6.472], [2.491, 9.909, 9.499], [1.586, 6.703, 9.256], [10.838, 0.071, 7.139], [9.46, 6.121, 2.512], [9.887, 5.015, 10.524], [7.366, 2.752, 10.87], [6.438, 3.908, 3.612], [9.94, 8.582, 9.276], [8.585, 6.108, 5.833]], "Nb": [[7.09, 6.354, 10.196], [1.923, 3.073, 10.584], [2.92, 0.458, 4.569], [4.108, 7.446, 0.77]], "O": [[9.502, 7.338, 4.337], [1.01, 8.538, 9.975], [3.98, 10.738, 8.343], [9.422, 10.671, 5.7], [10.931, 8.826, 7.386], [8.13, 5.156, 3.787], [9.644, 9.94, 3.231], [5.435, 1.433, 7.37], [3.497, 0.3, 10.794], [6.45, 2.783, 9.072], [4.279, 9.128, 1.917], [9.901, 9.96, 10.823], [5.572, 6.257, 8.887], [7.694, 2.956, 2.105], [0.841, 0.084, 8.943], [0.81, 3.679, 7.473], [9.767, 1.802, 7.956], [10.52, 6.527, 9.178], [9.638, 1.271, 2.177], [0.707, 1.752, 10.836], [2.457, 6.503, 0.054], [0.967, 4.547, 9.988], [9.333, 3.039, 10.371], [10.52, 5.249, 5.777], [2.841, 7.296, 2.507], [3.816, 8.519, 10.249], [2.884, 2.51, 8.786], [6.72, 6.605, 5.682], [8.286, 4.17, 6.699], [8.513, 8.086, 2.167], [3.959, 3.242, 10.781], [8.076, 7.877, 9.888], [6.301, 9.886, 7.316], [2.976, 5.491, 8.279], [2.195, 4.855, 5.434], [8.233, 0.872, 10.869], [0.019, 6.233, 1.026], [6.186, 4.478, 0.262], [2.626, 9.486, 3.985], [0.234, 1.594, 5.816], [1.59, 10.178, 6.143], [10.042, 4.089, 1.925], [8.404, 5.815, 0.776], [2.949, 1.983, 5.736], [7.592, 9.069, 4.712], [4.09, 0.806, 3.156], [8.679, 7.615, 7.16], [6.478, 2.728, 5.137], [5.113, 5.255, 4.233], [1.331, 7.36, 5.63], [9.15, 10.263, 8.319], [8.191, 5.134, 9.326], [4.819, 7.879, 4.185], [5.091, 3.214, 2.293], [4.017, 5.446, 1.44], [6.739, 10.459, 1.822], [4.341, 6.738, 6.459], [4.839, 4.287, 7.174], [0.628, 5.859, 3.511], [1.305, 0.755, 3.598], [5.9, 7.165, 0.653], [1.971, 3.688, 1.432], [4.336, 10.539, 5.66], [2.43, 8.269, 7.909], [9.539, 2.682, 4.206], [5.768, 1.439, 0.169]], "Si": [[5.011, 10.801, 7.058], [4.776, 4.097, 0.994], [1.447, 8.615, 6.647], [3.614, 8.486, 3.322], [5.229, 6.608, 5.096], [0.976, 5.847, 5.113], [8.733, 8.64, 3.689], [9.257, 2.849, 2.577], [4.491, 5.819, 7.773]]}}, "run_times": ["melt and quench on the learned potential PET-MAD-S 1.6 (with VASP's single points, to correct its pressure), 6 runs (98 to 102 atoms): 5,593 to 6,906 s each on 4 vCPUs (AMD EPYC, Intel Xeon).", "r²SCAN+rVV10 relaxation in VASP, 6 runs (98 to 102 atoms): 320 to 1,515 s each on 16 vCPUs (AMD EPYC, Intel Xeon).", "r²SCAN response to a field in VASP, 4 runs (98 to 102 atoms): 1,713 to 2,559 s each on 16 vCPUs (AMD EPYC).", "r²SCAN+rVV10 force constants in VASP, 4 runs (98 to 102 atoms): 525 to 975 s each on 16 vCPUs (AMD EPYC, Intel Xeon).", "r²SCAN+rVV10 elastic constants in VASP, 6 runs (98 to 102 atoms): 859 to 1,574 s each on 16 vCPUs (AMD EPYC, Intel Xeon).", "HSE06 levels in VASP, 4 runs (98 to 102 atoms): 191 to 259 s each on 16 vCPUs (AMD EPYC).", "r²SCAN optical spectrum in VASP, 4 runs (98 to 102 atoms): 487 to 907 s each on 16 vCPUs (AMD EPYC, Intel Xeon)."]}